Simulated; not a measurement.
{"property": "how strain changes a point defect's energies", "host": "B2 RuAl", "formula": "RuAl", "defect": "Li on a site of Ru", "symbol": "Li_Ru", "method": "Plane-wave PAW DFT, in a supercell of 128 sites with 6×6×6 k-points, Methfessel–Paxton smearing of 0.2 eV and the defect's own symmetry, at 0 K and without vibrations, dispersion or spin–orbit coupling. It started on that site and was rattled and relaxed, and no other site was searched. PBEsol relaxed the atoms to 0.005 eV/Å without strain, and to 0.01 at each strain of the series. r²SCAN and RPBE each moved the atoms again, without strain. Each method has its own lattice and elastic constants, and its cutoff's middle is 390 eV in PBEsol, 450 eV in r²SCAN and 390 eV in RPBE. Each relaxed cell was searched for lower electronic states of that symmetry. A strained one starts from the unstrained structure and magnetic order, so another form may come lower under strain. Dipoles come from the stress less the perfect supercell's, averaged over the defect's own symmetry.", "known_error": "On about 4×4×4 k-points the main method (PBEsol, or RPBE in Fe, Co and Ni) missed 63 measured volumes of solutes and vacancies in elemental metals by just over 25% of their mean size on average, with every clear sign right, which narrowly fails a mark that was set beforehand. It was worst in iron and for both vacancies that were checked, whose contractions came out about twice the measured ones. No compound was checked. The series' departures from straight lines depend on the k-mesh, and are unsure.", "definitions": "Strain and stress are positive in tension. The conventional cell's a lies along x and its b in the plane of x and y, and tensors are listed as xx, yy, zz, yz, xz and xy. The elastic dipole is minus the formation energy's slope in the strain, with the atoms' chemical potentials fixed. The relaxation volume is that energy's slope in the pressure, where 1 Å³ is 6.24 meV/GPa. It's the crystal's change of volume at a fixed number of sites. An atom's listed neighbours are only its nearest, and may leave out bonds that are over about a tenth longer. Under biaxial strain the crystal is a film on the named plane with a free face, and under uniaxial stress a bar along the named direction with free sides, both by linear elasticity.", "notes": [], "host_crystal": {"space_group": "Pm-3m", "a_b_c_Å": {"PBEsol": [2.976, 2.976, 2.976], "r²SCAN": [2.983, 2.983, 2.983], "RPBE": [3.021, 3.021, 3.021]}, "volume_per_atom_Å3": {"PBEsol": 13.18, "r²SCAN": 13.27, "RPBE": 13.79}, "bulk_modulus_GPa": {"PBEsol": 219, "r²SCAN": 221, "RPBE": 194}, "elastic_constants_in_PBEsol_GPa": {"C11": 337, "C12": 160, "C44": 136}}, "structure_in_PBEsol": {"point_group_within_0.04_Å": "m-3m", "in_words": "One Li has 8 Al at 2.65 Å and 6 Ru at 2.94 Å, and lies on a site of Ru, which in the perfect crystal has 8 neighbours at a mean 2.58 Å.", "nearest_atoms_Å": ["Li 0.00 0.00 0.00", "Al 1.53 1.53 1.53", "Al -1.53 1.53 1.53", "Al 1.53 1.53 -1.53", "Al -1.53 1.53 -1.53", "Al -1.53 -1.53 1.53", "Al 1.53 -1.53 1.53", "Al -1.53 -1.53 -1.53", "Al 1.53 -1.53 -1.53", "Ru 0.00 0.00 2.94", "Ru 2.94 0.00 0.00", "Ru -2.94 0.00 0.00", "Ru 0.00 0.00 -2.94", "Ru 0.00 2.94 0.00", "Ru 0.00 -2.94 0.00"]}, "Bader_charges_and_volumes_in_PBEsol": "Li +0.81 e and 3.1 Å³; the perfect host's Al +1.95 e and 5.3 Å³; the perfect host's Ru -1.95 e and 21.1 Å³", "elastic_dipole_eV": {"PBEsol": [1.9, 1.9, 1.9, 0.0, 0.0, 0.0], "r²SCAN": [2.3, 2.3, 2.3, 0.0, 0.0, 0.0], "RPBE": [2.0, 2.0, 2.0, 0.0, 0.0, 0.0]}, "relaxation_volume_Å3": {"PBEsol": 1.4, "r²SCAN": 1.6, "RPBE": 1.7}, "slopes_of_the_formation_energy": {"meV_per_%_of_biaxial_strain": {"(0 0 1)": {"PBEsol": -20, "r²SCAN": -24, "RPBE": -22}}, "meV_per_%_of_strain_under_uniaxial_stress": {"[1 0 0]": {"PBEsol": -7, "r²SCAN": -8, "RPBE": -7}}}, "agreement_of_the_methods": "Each of the defect's volumes and slopes has 3 methods. Of the 3 that aren't close to zero, they agree on every sign, and their range is a median 18% of the largest size.", "series_in_PBEsol": {"hydrostatic_pressure": {"volume_change_%": [-1.5, 0.0, 1.5], "pressure_GPa": [3.41, 0.0, -3.17], "defect": {"change_in_formation_energy_meV": [24, 0, -33], "mean_distance_from_Li_to_its_8_nearest_Al_Å": [2.63, 2.648, 2.669]}}, "biaxial_strain_on_(0 0 1)": {"strain_%": [-2.0, -1.0, 0.0, 1.0, 2.0], "stress_GPa": [-7.35, -3.56, 0.0, 3.35, 6.53], "volume_change_per_unit_strain": 1.05, "defect": {"change_in_formation_energy_meV": [7, 12, 0, -27, -65], "mean_distance_from_Li_to_its_8_nearest_Al_Å": [2.62, 2.634, 2.648, 2.663, 2.679]}}, "uniaxial_stress_along_[1 0 0]": {"strain_%": [-1.0, 0.0, 1.0], "stress_GPa": [-2.4, 0.0, 2.28], "volume_change_per_unit_strain": 0.36, "defect": {"change_in_formation_energy_meV": [4, 0, -10], "mean_distance_from_Li_to_its_8_nearest_Al_Å": [2.644, 2.648, 2.654]}}}, "run_times": ["PBEsol relaxation, in the DFT code (128 atoms): 41 s on 32 vCPUs (AMD EPYC 9755).", "PBEsol relaxation and search for lower states of the perfect supercell, in the DFT code (128 atoms): 69 s on 32 vCPUs (AMD EPYC).", "PBEsol relaxation and search for lower states, in the DFT code (128 atoms): 268 s on 32 vCPUs (AMD EPYC).", "PBEsol relaxations and searches for lower states under strain of the perfect supercell, in the DFT code, 3 runs (128 atoms): 167 to 805 s each on 32 vCPUs (AMD EPYC).", "PBEsol relaxations and searches for lower states under strain, in the DFT code, 3 runs (128 atoms): 481 to 2,004 s each on 32 vCPUs (AMD EPYC, Intel Xeon).", "r²SCAN relaxation and search for lower states of the perfect supercell, in the DFT code (128 atoms): 114 s on 32 vCPUs (AMD EPYC).", "r²SCAN relaxation and search for lower states, in the DFT code (128 atoms): 900 s on 32 vCPUs (AMD EPYC 9755).", "RPBE relaxation and search for lower states of the perfect supercell, in the DFT code (128 atoms): 80 s on 32 vCPUs (AMD EPYC).", "RPBE relaxation and search for lower states, in the DFT code (128 atoms): 1,004 s on 32 vCPUs (Intel Xeon)."]}